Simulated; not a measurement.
{"formula": "CoPtSbO6", "space_group": "P4_2nm", "property": "effective masses", "method": {"name": "r²SCAN+U without spin–orbit coupling or phonons, as the bare bands' conductivity masses, averaged over each edge's carriers at 300 K", "program": "The DFT code and BoltzTraP2 26.3.1"}, "notes": ["A carrier's mass is the harmonic mean over directions.", "The distance to the next band is the least at one k-point, among the states within 0.1 eV of the edge.", "The masses are averaged over magnetic domains.", "Spin–orbit coupling on its heavy atoms can change the masses markedly.", "The moments are held in their order, which a real crystal may have lost at 300 K. Another order, even of nearly the same energy, can halve or double a heavy mass.", "Values are capped at 50 mₑ. A heavier mass is only rough, and the interpolation's noise can make it far too light.", "These masses can depend strongly on the U, and with the same U two codes differed by a quarter in one of our tests. Real carriers in such a crystal may hop as small polarons, which are left out.", "The remaining notes are on the crystal's structure and ground state.", "In our tests on oxides, the gap in r²SCAN with a U missed measured ones by 0.5 eV on average, and was about as often too wide as too narrow.", "r²SCAN+U can choose the wrong magnetic order, or give one to a crystal that really has none."], "caution": "Some of these results are doubtful; see the notes after them.", "values": {"electron_mass_mₑ": 19, "electron_masses_by_direction_mₑ": {"in the ab plane": 15, "along c": 44}, "electron_density_of_states_mass_mₑ": 17, "effective_density_of_conduction_states_at_300_K_per_cm3": 1.8e+21, "distance_to_the_next_conduction_band_of_its_spin_eV": 0.0, "hole_mass_mₑ": 4.6, "hole_masses_by_direction_mₑ": {"in the ab plane": 3.1, "along c": "over 50"}, "hole_density_of_states_mass_mₑ": 6.5, "effective_density_of_valence_states_at_300_K_per_cm3": 4.2e+20, "distance_to_the_next_valence_band_of_its_spin_eV": 0.0}, "structure": {"cell": {"a": 4.573, "c": 9.337}, "sites": [["Co", "2a", 0, 0, 0], ["Pt", "2a", 0, 0, 0.335], ["Sb", "2a", 0, 0, 0.6698], ["O", "4c", 0.1917, 0.1917, 0.1668], ["O", "4c", 0.1927, 0.1927, 0.8354], ["O", "4c", 0.1945, 0.1945, 0.503]], "relaxed_in": "r²SCAN+U (U = 2.3 eV on Co)", "starting_structure": "a guess, made by putting other elements into another crystal's structure, and relaxing or resizing it with learned potentials"}, "ground_state": {"method": "r²SCAN+U", "program": "dft", "energy_above_hull_meV_per_atom": 12, "magnetic_order": "antiferromagnetic", "kind_of_order_is_decided_in_this_method": false}, "notes_on_the_results": {"notes": ["Holes: 3.12 mₑ in the ab plane and 57 along c, with a harmonic mean of 4.55. Their density-of-states mass, with all bands and valleys, is 6.54 mₑ. At the edge's own wavevector, the next band of its spin lies 0.04 eV lower. Among the states within 0.1 eV of the edge, that vertical distance falls to zero.", "The gap of these bands, 0.83 eV, is well under HSE06's, 2.22, but HSE06 can overstate the gaps of such compounds, so either may be the nearer.", "The magnetic cell is twice as large as the crystal's primitive cell. That folds the bands, so the next band can be the same one, brought from another wavevector."], "on_the_method": {"known_error": "We have no test on magnets or on bands as narrow as its electrons' and holes', whose masses depend strongly on the functional and the U, and whose real carriers often hop as small polarons."}}, "run_times": {"this_property": ["r²SCAN+U single point with band energies, 6 runs (36 atoms, 96 k-points, spin-polarised): from 51 s (bands at 1 k-point) to 5.7 min (bands at 320 k-points) on 16 vCPUs (AMD EPYC), summing to 19 min.", "BoltzTraP2, band interpolation and Boltzmann transport (36 atoms, 16 bands, 402 irreducible k-points): 7 s on 4 vCPUs (AMD EPYC).", "Together these used 5.1 vCPU-hours."]}}